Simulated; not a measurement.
{"material": "TiN on AlN(0001)", "family": "contacts to nitride semiconductors", "design": {"semiconductor": "AlN", "face": "(0001)", "contact": "TiN"}, "name": "TiN on AlN(0001)", "semiconductor": "AlN", "semiconductor_face": "(0001)", "contact": "TiN", "contact_structure": "rock salt", "contact_space_group": "Fm-3m", "spin": "none, so any magnetic order is left out", "terminating_element": null, "segregated_element": null, "method": "Periodic cells of alternating semiconductor and contact, each with two interfaces and its own orientation of the contact, which takes the strain. The learned potential PET-MAD chose each cell's endings and arrangement. Our DFT code then relaxed all but the semiconductor's middle in r²SCAN (PAW, 480 eV). A barrier joins r²SCAN's Fermi level to the bulk's HSE06 band edges through the electrostatic potential in that middle, with spin–orbit coupling in the valence edge. It is the named face's, and the interface energy is the mean of that face's and the opposite one's. The interface energy is against the bulk semiconductor and the strained contact, whose strain energy is the learned potential's, at the chemical potentials given, which are in the middle of any range that is left free, and against the pure element for any added atoms. That with no reservoir has each cell at the potentials that favour it least, of those that the two crystals allow. A relaxation has settled once its forces are under 0.12 eV/Å and the next step promises under 0.03 eV, or once they are under 0.35 eV/Å and two steps have gained under 0.03 eV.", "check_against_measurements": {"summary": "This method failed its comparison with measurements on such contacts. Against published electron barriers of 13 contacts on GaN and AlN, it was 1.16 eV off (root mean square), though studies of n-type and p-type layers differ by more than that among themselves. Within one study, the difference between two contacts was 1.00 eV off, which is worse than the 0.42 eV of predicting none. AlGaN₂, BN, most compounds and interface energies are unchecked. That comparison came before the search was made to favour stoichiometric faces, and a rerun of most of its cases was still worse than predicting none. The calculated gaps of GaN and AlN are 3.15 and 5.61 eV, against a measured 3.43 (Liu et al., MRS Proceedings) and 6.02 (Physical Review B 82, 075208, 2010). So these values are this method's, and aren't known to be a real contact's.", "properties": {}}, "notes": ["with one cell, the barrier is that of the arrangement found, and another search could give a different one", "on this polar face the barrier is rough, as the potential's slope in the semiconductor's middle is followed in a straight line to the face", "every interface is clean and at 0 K; the search lets the outer 3 to 4 Å of each crystal mix, which for a reactive metal can take up most or all of the contact, as that may be only 11 Å thick", "the search is short and can miss the lowest arrangement, and the barriers have no image lowering or band bending", "the k-mesh is shifted to leave out the zone's centre, so states at a band's very edge aren't sampled; a negative barrier means that the Fermi level lies in the band, and its size is rough", "VASP supplied the band edges' small steps from the k-mesh to the true extrema, and the spin–orbit shift", "the search could add or remove outer atoms, so the element that meets the contact needn't be the one that usually ends this face"], "electron_barrier_eV": 3.37, "hole_barrier_eV": 2.24, "hse06_band_gap_eV": 5.61, "interface_energy_J_per_m2": 1.29, "interface_energy_with_no_reservoir_J_per_m2": 1.81, "values_are": "means over the cells", "cells_without_a_result": 0, "barrier_standard_error_eV": 0.27, "barrier_standard_error_is": "from the 0.27 eV by which such a contact's cells usually scatter", "chemical_potentials_against_the_elements_eV": {"Al": -1.63, "N": -1.63, "Ti": -2.27}, "cells": [{"contact_face": "(111)", "contact_strains_percent": [3.8, 3.8], "area_angstrom2": 25.1, "formula": "Al27N45Ti17", "electron_barrier_eV": 3.37, "hole_barrier_eV": 2.24, "interface_energy_J_per_m2": 1.29, "rough_electron_barrier_at_the_opposite_face_eV": 1.73, "k_mesh": [6, 6, 1], "largest_force_eV_per_angstrom": 0.057, "relaxation_settled": true, "thickest_mixed_layer_angstrom": 0.0, "contact_atoms": 35, "contact_atoms_over_3.6_angstrom_from_the_semiconductors": 24, "structure_from_the_learned_potential": {"lattice_angstrom": [[0.0, 5.38, 0.0], [-4.659, -2.69, 0.0], [-1.55, -0.897, 36.835]], "species": ["Ti", "Ti", "Ti", "N", "N", "N", "Ti", "Ti", "N", "N", "N", "Al", "Al", "Al", "N", "N", "N", "Al", "Al", "Al", "N", "N", "N", "Al", "Al", "Al", "N", "N", "N", "Al", "Al", "Al", "N", "N", "N", "Al", "Al", "Al", "N", "N", "N", "Al", "Al", "Al", "N", "N", "N", "Al", "Al", "Al", "N", "N", "N", "Al", "Al", "Al", "N", "N", "N", "Al", "Al", "Al", "N", "N", "N", "Ti", "Ti", "Ti", "N", "N", "N", "Ti", "Ti", "Ti", "N", "N", "N", "Ti", "Ti", "Ti", "N", "N", "N", "Ti", "Ti", "Ti", "N", "N", "N"], "cartesian_positions_angstrom": [[-1.559, 2.61, -14.083], [-0.069, 0.031, -14.085], [-3.048, 0.032, -14.086], [-3.166, 1.819, -12.926], [-4.606, -0.871, -12.924], [-1.556, 4.411, -12.924], [-3.108, 3.58, -11.88], [0.0, 3.578, -11.882], [-1.553, 2.771, -10.33], [-3.179, -0.046, -10.33], [-4.585, 2.645, -10.33], [-3.048, 1.756, -9.651], [-1.552, -0.833, -9.653], [-0.058, 1.756, -9.651], [-3.092, 1.784, -7.784], [-0.014, 1.784, -7.784], [-1.553, -0.882, -7.785], [-4.654, 2.685, -7.163], [-1.553, 2.695, -7.163], [-3.112, -0.005, -7.163], [-3.109, -0.003, -5.283], [0.002, -0.003, -5.283], [-1.553, 2.692, -5.283], [-0.001, 1.792, -4.669], [-1.553, 4.483, -4.669], [-3.105, 1.792, -4.669], [0.0, 1.793, -2.781], [-1.553, 4.483, -2.781], [-3.106, 1.793, -2.781], [-3.106, 0.0, -2.193], [0.0, 0.0, -2.193], [-1.553, 2.69, -2.193], [-3.106, 0.0, -0.294], [0.0, 0.0, -0.294], [-1.553, 2.69, -0.294], [0.0, 1.793, 0.294], [-1.553, 4.483, 0.294], [-3.106, 1.793, 0.294], [0.0, 1.793, 2.193], [-1.553, 4.483, 2.193], [-3.106, 1.793, 2.193], [-3.106, 0.0, 2.781], [0.0, 0.0, 2.781], [-1.553, 2.69, 2.781], [-3.106, 0.0, 4.682], [-0.0, 0.0, 4.682], [-1.553, 2.69, 4.682], [-0.0, 1.794, 5.27], [-1.553, 4.483, 5.271], [-3.106, 1.794, 5.271], [-3.106, 1.795, 7.175], [-1.553, 4.485, 7.175], [-4.659, -0.895, 7.175], [-3.106, 0.002, 7.758], [-1.553, 2.692, 7.758], [-4.659, -2.688, 7.758], [-3.106, 0.002, 9.667], [-1.552, 2.692, 9.667], [-4.659, -2.688, 9.667], [-1.553, 4.485, 10.242], [-4.659, -0.894, 10.242], [-3.106, 1.795, 10.242], [-1.554, -0.895, 12.156], [-0.001, 1.794, 12.156], [-3.107, 1.794, 12.156], [-1.554, 0.897, 13.106], [-3.107, 3.587, 13.107], [-0.001, 3.587, 13.107], [-3.108, 0.0, 14.403], [-1.555, 2.69, 14.403], [-0.002, 0.0, 14.403], [-0.003, 1.793, 15.609], [-1.556, -0.896, 15.609], [-3.109, 1.793, 15.609], [-3.107, -1.795, 16.776], [-0.001, 3.584, 16.776], [-1.555, 0.895, 16.776], [-1.556, 2.687, 17.951], [-3.109, -0.003, 17.953], [-0.003, -0.003, 17.951], [-0.005, 1.788, 19.16], [-1.549, -0.902, 19.16], [-3.107, 1.795, 19.16], [-3.11, -1.793, 20.374], [0.001, 3.58, 20.372], [-1.56, 0.891, 20.373], [-1.554, 2.685, 21.53], [-3.107, -0.005, 21.511], [-0.001, -0.005, 21.53]]}, "structure_relaxed_in_r2scan": {"lattice_angstrom": [[0.0, 5.38, 0.0], [-4.659, -2.69, 0.0], [-1.557, -0.893, 36.827]], "species": ["Ti", "Ti", "Ti", "N", "N", "N", "Ti", "Ti", "N", "N", "N", "Al", "Al", "Al", "N", "N", "N", "Al", "Al", "Al", "N", "N", "N", "Al", "Al", "Al", "N", "N", "N", "Al", "Al", "Al", "N", "N", "N", "Al", "Al", "Al", "N", "N", "N", "Al", "Al", "Al", "N", "N", "N", "Al", "Al", "Al", "N", "N", "N", "Al", "Al", "Al", "N", "N", "N", "Al", "Al", "Al", "N", "N", "N", "Ti", "Ti", "Ti", "N", "N", "N", "Ti", "Ti", "Ti", "N", "N", "N", "Ti", "Ti", "Ti", "N", "N", "N", "Ti", "Ti", "Ti", "N", "N", "N"], "cartesian_positions_angstrom": [[-1.552, 2.584, -14.036], [-0.094, 0.053, -14.03], [-3.015, 0.05, -14.036], [-3.163, 1.825, -12.912], [-4.605, -0.863, -12.911], [-1.556, 4.417, -12.911], [-3.108, 3.588, -11.885], [-0.003, 3.586, -11.885], [-1.553, 2.768, -10.291], [-3.174, -0.04, -10.291], [-4.591, 2.651, -10.291], [-3.051, 1.761, -9.657], [-1.553, -0.833, -9.656], [-0.055, 1.761, -9.656], [-3.093, 1.786, -7.765], [-0.013, 1.786, -7.765], [-1.553, -0.882, -7.765], [-4.653, 2.686, -7.169], [-1.553, 2.696, -7.169], [-3.112, -0.004, -7.169], [-3.107, -0.001, -5.275], [0.001, -0.001, -5.275], [-1.553, 2.691, -5.275], [-0.0, 1.793, -4.676], [-1.553, 4.483, -4.676], [-3.106, 1.793, -4.675], [0.0, 1.793, -2.781], [-1.553, 4.483, -2.781], [-3.106, 1.793, -2.781], [-3.106, 0.0, -2.193], [0.0, 0.0, -2.193], [-1.553, 2.69, -2.193], [-3.106, 0.0, -0.294], [0.0, 0.0, -0.294], [-1.553, 2.69, -0.294], [0.0, 1.793, 0.294], [-1.553, 4.483, 0.294], [-3.106, 1.793, 0.294], [0.0, 1.793, 2.193], [-1.553, 4.483, 2.193], [-3.106, 1.793, 2.193], [-3.106, 0.0, 2.781], [0.0, 0.0, 2.781], [-1.553, 2.69, 2.781], [-3.106, 0.0, 4.675], [0.0, -0.0, 4.675], [-1.553, 2.69, 4.675], [0.0, 1.793, 5.274], [-1.553, 4.483, 5.274], [-3.106, 1.793, 5.274], [-3.106, 1.793, 7.168], [-1.553, 4.483, 7.168], [-4.659, -0.897, 7.168], [-3.106, -0.0, 7.767], [-1.553, 2.69, 7.768], [-4.658, -2.69, 7.768], [-3.106, 0.0, 9.662], [-1.552, 2.69, 9.662], [-4.658, -2.69, 9.662], [-1.553, 4.483, 10.256], [-4.658, -0.897, 10.257], [-3.105, 1.793, 10.257], [-1.554, -0.895, 12.149], [0.001, 1.795, 12.151], [-3.106, 1.793, 12.151], [-1.548, 0.898, 13.117], [-3.104, 3.583, 13.117], [-0.004, 3.589, 13.108], [-3.108, 0.002, 14.396], [-1.553, 2.694, 14.387], [-0.003, -0.001, 14.387], [0.0, 1.794, 15.602], [-1.545, -0.901, 15.6], [-3.107, 1.793, 15.602], [-3.11, -1.794, 16.778], [-0.003, 3.589, 16.781], [-1.554, 0.9, 16.778], [-1.557, 2.696, 17.954], [-3.113, 0.004, 17.938], [-0.007, 0.001, 17.954], [-0.009, 1.791, 19.174], [-1.552, -0.897, 19.173], [-3.108, 1.802, 19.174], [-3.109, -1.778, 20.371], [0.002, 3.585, 20.372], [-1.568, 0.891, 20.37], [-1.558, 2.693, 21.535], [-3.11, 0.002, 21.508], [-0.006, 0.003, 21.535]]}}], "notes_on_the_results": {"notes": ["the search could add or remove atoms at the chemical potentials given, as if from a reservoir, and the interface energy includes what that gained; had the two crystals been their only source, with pure elements left over, the same cells would give 1.81 J/m², or less if those elements reacted in turn"]}, "run_times": ["structure search with the learned potential PET-MAD, 2 runs (89 to 208 atoms): 470 to 956 s each on 16 vCPUs (AMD EPYC).", "r²SCAN relaxation in our DFT code (89 atoms): 158 s on 16 vCPUs (AMD EPYC).", "r²SCAN single point in our DFT code (89 atoms): 140 s on 16 vCPUs (AMD EPYC)."]}